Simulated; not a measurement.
{"formula": "Cs4TlPu3O12", "space_group": "C2/m", "property": "band gap", "method": {"name": "HSE06, without phonons or spin–orbit coupling", "program": "dft", "known_error": "We have no test on such magnets, and in our tests on four magnetic dioxides of actinides HSE06 missed the measured gap by 0.3 eV on average."}, "notes": ["The least direct gap is taken within one spin.", "Spin–orbit coupling, which is left out, splits a partly filled f shell, and may change this gap markedly.", "Coordinates of k are in the reciprocal axes of the conventional cell.", "The remaining notes are on the crystal's structure and ground state.", "A partly filled 5f shell has several states in r²SCAN, and a calculation can end in one that is up to 0.1 eV per atom above the lowest, with another gap and another ranking of the magnetic orders. An order of the 5f electrons can distort a crystal far more here than it really does: in our tests it strained a cubic one by 3.5%.", "r²SCAN puts the filled 5f levels of plutonium too high and the empty ones too low, so the real gap may be much wider than r²SCAN's, as it was by 1.5 to 2 eV in our tests of three dioxides.", "r²SCAN can choose the wrong magnetic order, or give one to a crystal that really has none."], "caution": "The crystal's structure or ground state is in some doubt; see the notes after the results.", "structure": {"cell": {"a": 8.926, "b": 12.69, "c": 7.751, "beta": 125.01}, "sites": [["Cs", "2a", 0, 0, 0], ["Cs", "2b", 0, 0.5, 0], ["Cs", "4f", 0.25, 0.25, 0.5], ["Tl", "2c", 0, 0, 0.5], ["Pu", "2d", 0, 0.5, 0.5], ["Pu", "4e", 0.25, 0.25, 0], ["O", "4g", 0, 0.2497, 0], ["O", "4i", 0.2932, 0, 0.4995], ["O", "8j", 0.1189, 0.3808, 0.7383], ["O", "8j", 0.1463, 0.1488, 0.7975]], "relaxed_in": "r²SCAN", "starting_structure": "a calculated one from the Alexandria database"}, "values": {"band_gap_eV": 2.09, "gap_type": "indirect", "valence_top_at": "zone-boundary point k = (0.5, 0.5, −0.5)", "conduction_bottom_at": "Γ", "least_direct_gap_eV": 2.31, "least_direct_gap_at": "Γ", "band_gap_with_spin_orbit_eV": null}, "ground_state": {"method": "r²SCAN", "program": "dft", "energy_above_hull_meV_per_atom": 31, "band_gap_eV": 0.65, "band_gap_with_spin_orbit_eV": 0.57, "magnetic_order": "ferrimagnetic", "kind_of_order_is_decided_in_this_method": false}, "notes_on_the_results": {"notes": ["Both edges belong to the majority spin.", "HSE06 with spin–orbit coupling isn't set up here for magnets. The change that the coupling makes in r²SCAN would leave a gap of 2.02 eV, but what it does to this partly filled shell there needn't hold in HSE06.", "The remaining notes are on the crystal's structure and ground state.", "The crystal's structure is within 0.1 Å of space group I4/mmm.", "The crystal's relaxation began in space group Im-3m with 20 atoms in the primitive cell, and didn't keep that symmetry.", "The ground state's moments on plutonium are the spins alone, without the orbital moments that spin–orbit coupling brings. The real moments on plutonium, and their order, may be quite different, or they may vanish.", "The magnetic order is undecided, since the lowest states are too close to rank with confidence."]}, "run_times": {"this_property": ["HSE06 single point with band energies, 2 runs (20 atoms, 3×3×3 k-mesh, bands at 5 k-points, spin-polarised): 13 to 17 min each on 16 vCPUs (Intel Xeon).", "PBEsol+U single point, 2 runs (20 atoms, 8 k-points, spin-polarised): 28 to 32 s each on 4 vCPUs (Intel Xeon).", "PBEsol+U search for the lowest filling of the orbitals (20 atoms, 8 k-points, spin-polarised, light settings): 1.8 min on 4 vCPUs (Intel Xeon).", "Together these used 8.2 vCPU-hours."]}}